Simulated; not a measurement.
{"formula": "Na6SrCl8", "space_group": "Fm-3m", "property": "orbital make-up of the electronic states", "method": {"name": "r²SCAN+rVV10, with Löwdin's projections of the states", "program": "our DFT code", "known_error": "In our tests on 61 crystals, our DFT code and VASP agreed within 0.05 eV on a centre and 1 point on a share nine times in ten, but another choice of orbitals often changes a share by 10 to 60% of itself, and typically moves a centre by 0.1 eV, or by 0.3 for an early metal's d and 0.7 for a metal's p."}, "notes": ["Our DFT code projects the states on free atoms' orbitals, made orthogonal by Löwdin's method, and our own script averages over energy, so counts and shares are approximate.", "A shell's centre is the mean energy of the middle 80% of its filled states, over all its element's atoms, and its marks are the means around their 10% and 90% points. Its count includes its share of the bonds, so a formally empty shell has one too.", "Energies are from the valence-band top, and states are counted down to −17 eV. A shell may have gaps between its marks, so its centre is a mean and needn't be a level. Weight in a distant band can pull a mark far out, and the centre too.", "The shares of the highest filled and the lowest empty state are means over any states that are degenerate with them. Those within 0.3 eV can differ, since a flatter band nearby can outweigh that state.", "The empty d shell of Sr is projected on for the shares, and not for the counts.", "The d shell of Sr is wide enough to take in part of the neighbours' states, so its weight in the filled states can be too high.", "The remaining notes are on the crystal's structure and ground state.", "The gap of a halide in r²SCAN+rVV10 is typically 25 to 35% too narrow, by our tests."], "caution": "Some of these results are doubtful; see the notes after them.", "values": {"filled_shells": {"Cl 3p": {"electrons_per_atom": 5.8, "centre_eV": -0.8, "lower_mark_eV": -1.6, "upper_mark_eV": -0.2}}, "shares_within_0.3_eV_of_the_valence_band_top_percent": {"Cl 3p": 99, "the rest": 1}, "shares_within_0.3_eV_of_the_conduction_band_bottom_percent": {"Cl 3p": 2, "the rest": 98}, "shares_of_the_highest_filled_state_percent": {"Cl 3p": 99, "the rest": 1}, "shares_of_the_lowest_empty_state_percent": {"the rest": 100}}, "structure": {"cell": {"a": 11.272}, "sites": [["Na", "24d", 0, 0.25, 0.25], ["Sr", "4a", 0, 0, 0], ["Cl", "8c", 0.25, 0.25, 0.25], ["Cl", "24e", 0.2511, 0, 0]], "relaxed_in": "r²SCAN+rVV10", "starting_structure": "a calculated one from the Alexandria database"}, "ground_state": {"method": "r²SCAN+rVV10", "program": "our DFT code", "energy_above_hull_meV_per_atom": 44, "magnetic_order": "none"}, "notes_on_the_results": {"notes": ["The rest of the states lies in shells that aren't named, such as most elements' outer s, or in no orbital, as between the atoms. At the conduction-band bottom it is so large that the named shells are a poor description. Most metals' empty p shells aren't projected on, so their neighbours' counts and shares take in part of that weight."]}, "run_times": {"this_property": ["Our DFT code, r²SCAN+rVV10 single point with density of states, 2 runs (15 atoms, 4×4×4 k-mesh, 9×9×9 k-mesh for the density of states): 11 to 13 s each on 16 vCPUs (Intel Xeon).", "Of these, the runs added for the analysis of the shells (methods run: r²SCAN+rVV10) used 3.5 vCPU-minutes.", "Of these, the runs added for the analysis of the band edges (methods run: r²SCAN+rVV10) used 2.9 vCPU-minutes.", "A calculation may also rest on runs that weren't added for it."]}}